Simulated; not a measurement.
{"formula": "La2NiO4", "space_group": "Cmce", "property": "a calculation that gave no result", "of": {"calculation": "a core-hole calculation", "settings": {"element": "La", "functional": "hse06"}}, "method": {"name": "a core-hole calculation in HSE06, for the crystal as relaxed in r²SCAN+U (U = 2.4 eV on Ni)", "program": "dft"}, "notes": ["The remaining notes are on the crystal's structure and ground state.", "In our tests on oxides of divalent Mn or Ni, the gap in r²SCAN with a U was mostly too narrow, by up to 1.8 eV.", "r²SCAN+U can choose the wrong magnetic order, or give one to a crystal that really has none."], "structure": {"cell": {"a": 5.475, "b": 12.444, "c": 5.609}, "sites": [["La", "8f", 0, 0.1366, 0.4874], ["Ni", "4a", 0, 0, 0], ["O", "8e", 0.25, 0.4865, 0.25], ["O", "8f", 0, 0.1778, 0.0527]], "relaxed_in": "r²SCAN+U (U = 2.4 eV on Ni)", "starting_structure": "a measured one from the Crystallography Open Database"}, "ground_state": {"method": "r²SCAN+U", "program": "dft", "energy_above_hull_meV_per_atom": 10, "magnetic_order": "antiferromagnetic"}, "notes_on_the_results": {"notes": ["The electrons did not reach self-consistency."]}, "run_times": {"this_calculation": ["HSE06 single point (14 atoms, 36 k-points, spin-polarised): 40 s on 16 vCPUs (AMD EPYC).", "PBEsol+U DFPT permittivity and Born charges with their ground state (14 atoms, 120 k-points, 288-point k-mesh for the field's response in a reduced basis, spin-polarised): 3.6 min on 16 vCPUs (AMD EPYC).", "pydefect, image-charge correction: 2 s on 4 vCPUs (AMD EPYC).", "HSE06 ΔSCF core-level binding energy from a ground state and a core-hole run, with its SCF unconverged (56 atoms, 9 k-points, spin-polarised): 20 min on 32 vCPUs (AMD EPYC).", "Together these used 12 vCPU-hours."]}}